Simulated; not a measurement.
{"formula": "CaMgGe2O6", "space_group": "C2/c", "property": "relaxed structure and formation energy", "method": {"name": "r²SCAN", "program": "dft", "known_error": "On oxides and halides in our tests, it missed measured formation enthalpies by 0.07 eV per atom and volumes by 1% on average. Its competing phases and elements may have used one too. Put on one zero, their energies agreed within 0.13 meV per atom in nine of ten, but about one magnetic run in fifty ended in another state."}, "notes": ["A learned potential took the relaxation's first steps, and DFT finished it. No distortion of lower symmetry was looked for, except any that an order of spins or orbitals brings, so the crystal may be unstable against one.", "The hull is built from a list of measured and predicted phases of these elements, in the same method. Most of those were relaxed by a learned potential and then loosely by DFT, which in a few left the potential's cell as it was.", "A label such as O1 counts that element's sites, in the structure's order.", "The formation energy is relative to fcc Ca, hcp Mg, diamond Ge and O₂ molecules.", "Our list of phases has no other structure of this formula, so none was compared.", "The gap in r²SCAN is typically 20 to 30% too narrow, by our tests."], "values": {"formation_energy_eV_per_atom": -2.464, "energy_above_hull_meV_per_atom": 0, "cohesive_energy_eV_per_atom": 5.32, "band_gap_eV": 4.06, "gap_is_direct": false, "least_direct_gap_eV": 4.18, "density_g_per_cm3": 4.28, "volume_Å3_per_atom": 11.87, "magnetic_order": "none", "dimensions_of_bonding": 3, "is_polar": false, "nearest_neighbours_Å": {"Ge–O": 1.71, "Mg–O": 2.06, "Ca–O": 2.36}, "neighbours": {"Ca": "8 O at 2.36 to 2.65 Å", "Mg": "6 O (2 at 2.06, 2 at 2.08 and 2 at 2.13 Å) [MgO₆ octahedron, angles 82 to 100°]", "Ge": "4 O at 1.71 to 1.81 Å [GeO₄ tetrahedron, angles 100 to 120°]", "O1": "1 Ge at 1.72 Å, 2 Mg at 2.08 and 2.13 Å and 1 Ca at 2.37 Å", "O2": "1 Ge at 1.71 Å, 1 Mg at 2.06 Å and 1 Ca at 2.36 Å", "O3": "2 Ge at 1.79 and 1.81 Å (128° apart) and 2 Ca at 2.62 and 2.65 Å"}, "shortest_distances_of_other_pairs_Å": {"Mg–Mg": 3.14, "Ca–Ge": 3.21, "Ge–Ge": 3.24, "Mg–Ge": 3.33, "Ca–Mg": 3.34}, "lowest_mixture_of_other_formulas": [{"formula": "CaGe2O5", "space_group": "Pbam", "share_of_atoms": 0.4, "formation_energy_eV_per_atom": -2.285, "structure_is_from": "the Materials Project"}, {"formula": "Mg2GeO4", "space_group": "Fd-3m", "share_of_atoms": 0.35, "formation_energy_eV_per_atom": -2.568, "structure_is_from": "the Materials Project"}, {"formula": "CaGeO3", "space_group": "I4_1/a", "share_of_atoms": 0.25, "formation_energy_eV_per_atom": -2.536, "structure_is_from": "the Materials Project"}], "energy_above_that_mixture_meV_per_atom": -18}, "structure": {"cell": {"a": 10.124, "b": 8.95, "c": 5.432, "beta": 105.28}, "sites": [["Ca", "4e", 0, 0.1949, 0.25], ["Mg", "4e", 0, 0.5886, 0.25], ["Ge", "8f", 0.2156, 0.0991, 0.7727], ["O", "8f", 0.1081, 0.4089, 0.1333], ["O", "8f", 0.1355, 0.2633, 0.6591], ["O", "8f", 0.1411, 0.0286, 0.0144]], "relaxed_in": "r²SCAN", "before_relaxation": {"source": "a calculated one from the Materials Cloud three-dimensional crystals database, as copied in the data set Massive Atomic Diversity", "space_group": "C2/c", "cell": {"a": 10.134, "b": 8.921, "c": 5.428, "beta": 105.1}, "sites": [["Ca", "4e", 0, 0.1939, 0.25], ["Mg", "4e", 0, 0.5886, 0.25], ["Ge", "8f", 0.2161, 0.0999, 0.7716], ["O", "8f", 0.1071, 0.4077, 0.1332], ["O", "8f", 0.1354, 0.2645, 0.6545], ["O", "8f", 0.1401, 0.0303, 0.015]]}}, "notes_on_the_results": {"notes": ["Through its 8 O, Ca shares edges with 2 Ca, 3 Mg and 4 Ge, and corners with 4 Ge. Through its 6 O, Mg shares edges with 3 Ca and 2 Mg, and corners with 6 Ge. Through its 4 O, Ge shares edges with 2 Ca, and corners with 2 Ca, 3 Mg and 2 Ge (Ge–O–Ge 128°).", "The CaGe₂O₅ in the mixture lies 2 meV per atom below a measured form, which is in space group P-1 (COD 8103645).", "The relaxed crystal is itself among the listed phases, one from OQMD.", "No moments survive from a start with parallel spins.", "The band gap is indirect, from the zone-boundary point k = (1, 0, 0) to Γ. The least direct gap lies at Γ. Here k is in the reciprocal axes of the conventional cell."]}, "run_times": {"relaxation_and_ground_state": ["r²SCAN single point (20 atoms, 48 k-points, spin-polarised): 11 s on 4 vCPUs (AMD EPYC).", "r²SCAN single point (20 atoms, 180 k-points): 9 s on 16 vCPUs (AMD EPYC).", "r²SCAN relaxation (20 atoms, 48 k-points, 4 steps): 7 s on 16 vCPUs (AMD EPYC).", "r²SCAN single point with band energies (20 atoms, 48 k-points, bands at 87 k-points): 9 s on 16 vCPUs (AMD EPYC).", "r²SCAN single point with band energies (20 atoms, 48 k-points, bands at 10 k-points): 14 s on 4 vCPUs (AMD EPYC).", "Together these used 8.3 vCPU-minutes."]}}